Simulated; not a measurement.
{"formula": "Ta3MnFe8", "space_group": "R3m", "property": "magnetic ground state among collinear orders", "method": {"name": "r²SCAN", "program": "dft", "known_error": "On metals of V to Ni other than oxides and halides in our tests, it told rightly whether a magnet has a net moment or is an antiferromagnet in 82 of 96, made strong magnets' net moments 14% too large on average, and gave moments to 13 of 22 that have no magnetic order. Its competing phases and elements may have used any of our builds. Put on one zero, their energies agreed within 0.13 meV per atom in nine of ten, but about one magnetic run in fifty ended in another state."}, "notes": ["The moments are spins alone, and a site's is that within a sphere whose radius is about 0.4 of its atom's shortest bond.", "A label such as Ta1 counts that element's sites, in the structure's order.", "The values with spin–orbit coupling rest on a further run, with no atom moved and the spins started along c. All the others leave it out.", "The polarisation is averaged over about 0.1 eV.", "Moments that are too large can reverse the polarisation's sign, as they do in iron.", "In our tests r²SCAN made most magnetic metals' net moments too large, a few by over half. A weak moment can be several times too large, and even a large one may not be real."], "caution": "Some of these results are doubtful; see the notes after them.", "values": {"magnetic_order": "ferrimagnetic", "kind_of_order_is_decided_in_this_method": true, "net_moment_μB_per_formula_unit": 19.74, "magnetisation_T": 1.45, "site_moments_μB": {"Ta1": -0.64, "Ta2": -0.44, "Ta3": -0.53, "Mn": 3.63, "Fe1": 2.45, "Fe2": 2.45, "Fe3": 2.4, "Fe4": 2.44}, "spin_polarisation_at_fermi_level_percent": 12, "with_spin_orbit": {"sizes_of_spin_moments_μB": {"Ta": {"from": 0.43, "to": 0.64}, "Mn": 3.63, "Fe": 2.43}, "net_spin_moment_μB_per_formula_unit": 19.79}, "without_it_on_the_same_k_points": {"sizes_of_spin_moments_μB": {"Ta": {"from": 0.43, "to": 0.65}, "Mn": 3.64, "Fe": 2.43}, "net_spin_moment_μB_per_formula_unit": 19.78}, "list_of_orders": [{"order": "parallel spins on Mn, Fe1, Fe2, Fe3 and Fe4 with Ta1 and Ta3 opposed", "energy_meV_per_magnetic_atom": 0}, {"order": "spins opposed in none of the Fe1–Fe4 pairs at 2.41 Å, none of the Fe1–Fe3 pairs at 2.41 Å, all of the Fe2–Fe3 pairs at 2.41 Å, none of the Fe2–Fe4 pairs at 2.42 Å and none of the Fe3–Mn pairs at 2.82 Å", "energy_meV_per_magnetic_atom": 35}, {"order": "spins opposed in none of the Fe1–Fe4 pairs at 2.41 Å, none of the Fe1–Fe3 pairs at 2.41 Å, none of the Fe2–Fe3 pairs at 2.41 Å, all of the Fe2–Fe4 pairs at 2.42 Å and none of the Fe3–Mn pairs at 2.82 Å", "energy_meV_per_magnetic_atom": 46}, {"order": "spins opposed in all of the Fe1–Fe4 pairs at 2.41 Å, none of the Fe1–Fe3 pairs at 2.41 Å, none of the Fe2–Fe3 pairs at 2.41 Å, none of the Fe2–Fe4 pairs at 2.42 Å and all of the Fe3–Mn pairs at 2.82 Å", "energy_meV_per_magnetic_atom": 90}, {"order": "Fe opposed to Mn (spins opposed in none of the Fe1–Fe4 pairs at 2.41 Å, none of the Fe1–Fe3 pairs at 2.41 Å, none of the Fe2–Fe3 pairs at 2.41 Å, none of the Fe2–Fe4 pairs at 2.42 Å and all of the Fe3–Mn pairs at 2.82 Å)", "energy_meV_per_magnetic_atom": 115}]}, "structure": {"cell": {"a": 4.819, "c": 23.648}, "sites": [["Ta", "3a", 0, 0, 0], ["Ta", "3a", 0, 0, 0.1269], ["Ta", "3a", 0, 0, 0.5065], ["Mn", "3a", 0, 0, 0.6282], ["Fe", "3a", 0, 0, 0.3152], ["Fe", "3a", 0, 0, 0.8151], ["Fe", "9b", 0.1667, 0.8333, 0.3985], ["Fe", "9b", 0.1671, 0.8329, 0.8987]], "relaxed_in": "r²SCAN", "starting_structure": "a calculated one from the Alexandria database"}, "ground_state": {"method": "r²SCAN", "program": "dft", "energy_above_hull_meV_per_atom": 0}, "notes_on_the_results": {"notes": ["By their coarse meshes of k-points, the list's energies can be several meV off.", "This is the lowest state found from 35 collinear starts. The list's distances and energies, per Mn or Fe atom, are from rougher runs with fewer k-points, on the structure relaxed from parallel spins. With the two compared states relaxed and with the full k-points, the best other state whose large spins aren't parallel lies 32 meV per Mn or Fe atom higher. The list leaves out further states, from +75 up."]}}